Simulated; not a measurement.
{"formula": "LiBH4·H2O", "space_group": "P2_1/c", "property": "band gap under pressure", "method": {"name": "r²SCAN+rVV10, from cells of slightly less and more volume with the shape and atoms relaxed, at 0 K", "program": "dft", "known_error": "In our tests of r²SCAN on nine mostly stiff crystals without moments, the gap's dE/d ln V was on average 1.0 eV from the measured one and its dE/dP 7 meV per GPa, though a soft crystal's error per GPa can be many times that."}, "notes": ["Its molecules, chains or layers are only weakly bound to one another, so the modulus, and any slope per GPa, is rough.", "The remaining notes are on the crystal's structure and ground state.", "The gap in r²SCAN+rVV10 is typically 20 to 30% too narrow, by our tests."], "structure": {"cell": {"a": 5.96, "b": 6.056, "c": 9.744, "beta": 115.17}, "sites": [["Li", "4e", 0.0025, 0.0701, 0.3623], ["H", "4e", 0.0072, 0.0991, 0.8111], ["H", "4e", 0.2062, 0.2043, 0.1053], ["H", "4e", 0.2689, 0.5805, 0.6267], ["H", "4e", 0.2954, 0.7137, 0.2926], ["H", "4e", 0.3152, 0.0365, 0.3298], ["H", "4e", 0.3774, 0.0979, 0.6239], ["B", "4e", 0.2185, 0.6071, 0.7345], ["O", "4e", 0.2028, 0.139, 0.5804]], "relaxed_in": "r²SCAN+rVV10", "starting_structure": "a calculated one from the Materials Cloud three-dimensional crystals database, as copied in the data set Massive Atomic Diversity"}, "values": {"gap_slope_with_pressure_meV_per_GPa": 148, "gap_slope_with_log_volume_eV": -1.91, "least_direct_gap_slope_with_log_volume_eV": -2.56, "hydrostatic_bulk_modulus_GPa": 12.9}, "ground_state": {"method": "r²SCAN+rVV10", "program": "dft", "energy_above_hull_meV_per_atom": 86, "band_gap_eV": 6.99, "magnetic_order": "none"}, "notes_on_the_results": {"notes": ["With 2% less and more volume (steps of 0.02 in ln V), and the shape and atoms relaxed, the pressure changes by +0.26 and −0.25 GPa, which is a bulk modulus of 12.9 GPa. Each 1% of volume changes a by 0.29%, b by 0.38% and c by 0.51%, and the angles too.", "The r²SCAN+rVV10 gap changes by +37 meV when squeezed and by −40 meV when stretched, so dE/d ln V is −1.91 eV and dE/dP is 147.9 meV per GPa.", "The least direct gap changes by +50 meV when squeezed and by −52 meV when stretched, so its dE/d ln V is −2.56 eV and its dE/dP is 198.2 meV per GPa."]}, "run_times": {"this_property": ["r²SCAN+rVV10 relaxation in a fixed cell, 9 runs (36 atoms, 120 k-points): from 11 s (2 steps) to 22 s (6 steps) on 16 vCPUs (AMD EPYC), summing to 2.3 min.", "r²SCAN+rVV10 single point with band energies, 3 runs (36 atoms, 36 k-points, bands at 51 k-points): 5 to 8 s each on 16 vCPUs (AMD EPYC), summing to 19 s.", "Together these used 42 vCPU-minutes."]}}